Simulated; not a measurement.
{"formula": "HfTiO4", "space_group": "I-4m2", "property": "point defect", "of": {"defect": "O vacancy", "site": ["O", "4e", 0, 0, 0.2131]}, "method": {"name": "r²SCAN supercell at one k-point, searched from several starting structures in PBEsol, corrected for its size, and set against HSE06's band edges", "program": "VASP 6.6.1, with our DFT code for the band edges and the permittivity, and pydefect 0.10.1 for the correction", "known_error": "Seven anion vacancies' levels were 0.6 eV from measured ones on average; formation energies were 0.5 eV off for Schottky and Frenkel pairs, nearly all in halides, and a like calculation of neutral oxygen vacancies was 0.8 eV off."}, "notes": ["Charges from +2 to 0 were calculated, in a supercell of 54 atoms whose images lie 9.7 Å apart. There, at one mean-value k-point, away from Γ, VASP relaxed six defect structures with PBEsol, and then, with r²SCAN, the best at each charge that the defect held. A relaxation stops, often at its first step in the second functional, once it is predicted to gain under 4 meV more in the first or 8 meV in the second, and that gain is counted. One that runs out of steps may have up to 50 meV left. The size correction (after Kumagai and Oba) uses a static permittivity taken as 16 to over 200 by axis. In our DFT code's perturbation theory with r²SCAN a polar vibration is imaginary, at 131i cm⁻¹, so the crystal has no static permittivity of its own, and that vibration is taken as real and very soft. Of two sites it is on the one that is lowest at a charge of +2, by 0.89 eV in PBEsol. Its other charges were started only there, and on another site its levels may differ.", "In such a compound of Ti, HSE06's gap may be too wide as well as too narrow, and the levels' depths err with it. The edges' error also passes into the formation energies of charged states, and of those with a shallow or localised carrier.", "The remaining notes are on the crystal's structure and ground state.", "The gap in r²SCAN is typically 20 to 30% too narrow, by our tests."], "caution": "Some of these results are doubtful; see the notes after them.", "structure": {"cell": {"a": 3.889, "c": 10.081}, "sites": [["Hf", "2a", 0, 0, 0], ["Ti", "2c", 0, 0.5, 0.25], ["O", "4e", 0, 0, 0.2131], ["O", "4f", 0, 0.5, 0.0546]], "relaxed_in": "r²SCAN", "starting_structure": "a calculated one from the Open Quantum Materials Database"}, "values": {"host_band_gap_eV": 3.77, "stable_charges": [2, 1, 0], "further_charges_may_be_stable": true, "transition_levels": [{"charges": "+2/+1", "above_valence_band_eV": 3.48, "below_conduction_band_eV": 0.28, "kind": "electron localised at the defect"}, {"charges": "+1/0", "above_valence_band_eV": null, "below_conduction_band_eV": null}], "formation_energy_with_fermi_level_at_valence_band_top_eV": {"+2": -5.66, "+1": -2.17, "0": null}, "formation_energy_with_fermi_level_in_mid_gap_eV": -1.89, "growth_for_these_energies": {"favours_the_defect": "most", "chemical_potentials_from_elements_at_0_K_eV": {"O": -4.0}, "in_equilibrium_with": ["the phases into which the crystal would decompose, in its place", "solid TiO₂ from the Materials Project", "solid Ti₅O₉"]}, "opposite_growth": {"chemical_potentials_from_elements_at_0_K_eV": {"O": -1.1}, "in_equilibrium_with": ["the phases into which the crystal would decompose, in its place", "O₂ gas at 1000 K and 1 bar"], "adds_to_formation_energy_eV": 2.9}, "unpaired_electrons": {"+2": 0, "+1": 1}, "capture_of_a_carrier": {"charge_before": 1, "captures": "hole", "zero_phonon_line_eV": 3.48, "relaxation_energy_eV": 0.95, "mean_phonon_energy_meV": 75, "huang_rhys_factor": 12.7, "classical_barrier_to_nonradiative_capture_eV": 1.68, "emission_peak_if_radiative_eV": 2.53, "emission_width_at_300_K_eV": 0.67}}, "ground_state": {"method": "r²SCAN", "program": "our DFT code", "energy_above_hull_meV_per_atom": 46, "magnetic_order": "none"}, "notes_on_the_results": {"notes": ["By its imaginary polar vibration the perfect crystal would distort at 0 K, and these numbers are for the undistorted form.", "Aligned by the mean electrostatic potential, HSE06's valence-band top lies 0.65 eV below r²SCAN's, and its conduction-band bottom 0.50 eV above r²SCAN's, whose gap is 2.62 eV with the supercell's settings. These values leave out spin–orbit coupling, which hardly changes the ground state's gap. Unless it is said below, a deep level stays put while those edges move, so its depth changes by that edge's shift.", "At the level (+2/+1) the electron is localised on a single Ti (one with 5 O neighbours). Its energy is taken from the orbital that it fills, in the distorted cell with that orbital empty, since r²SCAN would spread it out, and moves with the conduction-band bottom from r²SCAN to HSE06. The level (+1/0) isn't given: a further electron may well be held like the one before it, but this method can't show how deeply. It isn't known whether the defect can turn negative.", "At a charge of +2, its 2 nearest Ti (at first 1.98 Å away) move about 0.3 Å outwards, and its nearest Hf (at first 2.15 Å away) moves about 0.2 Å outwards. At a charge of +1 the defect has the localised electron. 81% of its orbital is on one Ti. The Ti's 5 bonds to O, of 1.79 to 1.96 Å, lengthen by between 0.02 and 0.13 Å.", "These energies put the crystal 46 meV per atom above its competing phases of other formulas, so it is taken as level with them, which narrows the chemical potentials' range or fixes them.", "At a charge of +1 the defect can capture a hole from the valence-band top, which frees 3.48 eV. The atoms then move, by 1.6 amu^½ Å in mass-weighted distance, and give 0.95 eV to phonons, so the emission peaks at 2.53 eV. Of that relaxation, 0.36 eV is the correction for the cell's size, mostly for the ions' polarisation beyond it. The motion and its forces are only those within the cell. By the forces that set off that motion, the phonons' mean energy is 75 meV, and so the Huang–Rhys factor is 13. That makes the band 0.63 eV wide at half its height in the cold, and 0.67 eV at 300 K. The two states' parabolas cross 1.7 eV up, which is the classical barrier to capture without light. Any error in HSE06's gap passes into these energies. Stiff modes rule the phonons' mean energy, so the Huang–Rhys factor is a lower bound. In our tests in GaN, this method's emission peaks were 0.15 to 0.9 eV too low.", "These further numbers aren't settled. A state at a charge of 0 isn't counted, since this method can't put a further, loosely held electron on the same footing as the trapped first one. If it is counted, then by r²SCAN's own states, at +2 and 0, without the trapped one, (+2/0) lies 0.10 eV below the conduction-band bottom.", "Whether the perfect crystal traps an electron as deeply isn't known.", "These numbers aren't settled, and are only for information. With the Fermi level at the valence-band top, the formation energy came out at 1.59 eV or less at a charge of 0. A bound isn't a run's energy, but that of the next charge with a weakly bound carrier added.", "O₂ is taken as no richer than at 1000 K and 1 bar, and all else is at 0 K. With the Fermi level less than 2.83 eV above the valence-band top its energy is below zero, so it would form until it had pushed the Fermi level back.", "The remaining notes are on the crystal's structure and ground state.", "Another structure of this formula, one from the Materials Project in space group P1, lies 17 meV per atom below the crystal."]}, "run_times": {"this_property": ["Our DFT code, r²SCAN single point (6 atoms, 147 k-points): 5 s on 4 vCPUs (AMD EPYC).", "Our DFT code, HSE06 single point with band energies (6 atoms, 147 k-points, bands at 4 k-points): 56 s on 16 vCPUs (AMD EPYC).", "Our DFT code, r²SCAN single point with band energies (6 atoms, 243 k-points, bands at 4 k-points): 6 s on 4 vCPUs (AMD EPYC).", "Our DFT code, r²SCAN DFPT Γ-point phonons, permittivity and Born charges with their ground state (6 atoms, 200 k-points, further k-points of its own for the field's response): 29 s on 4 vCPUs (AMD EPYC).", "pydefect, finite-size charge corrections, 8 runs: 2 to 8 s each on 4 vCPUs, summing to 27 s.", "Its runs, timed or not, include those on the perfect crystal, and any on an element, but not those behind its hull of competing phases."]}}